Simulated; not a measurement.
{"material": "Tl(0001) on TiSi(110) (FeB structure)", "family": "metal films on silicides and a germanide", "design": {"metal": "Tl(0001)", "substrate": "TiSi(110)"}, "interface": "Tl(0001) on TiSi(110) (FeB structure)", "metal_structure": "hcp", "model": "A clean film on a clean face, at 0 K. It is strained to a common cell with at least six of its atoms to a layer, and never to a smaller one or a multiple of that, even where the two lattices match, so it usually meets the face at many different sites. The work of adhesion is the work to part them, or twice the metal's surface energy if that is less. The contact angle follows from it by the Young–Dupré equation.", "method": "r²SCAN+rVV10 with PAW at 450 eV, in the DFT code. The learned potential PET-MAD searched for the face's reconstruction and the film's placing, and DFT relaxed the lowest that it found, with the ceramic's lower half held and the film's outer layers rigid. There is no dipole correction. Each material's crystal and surface energy, and an insulator's band edges, were calculated once beforehand, and aren't among this design's timed runs.", "check_against_measurements": {"summary": "No measurement of wetting was found for these crystals, so the values are unchecked. On insulating oxides and halides, the same method's changes were 0.73 J/m² off, against 0.84 for predicting none.", "properties": {}}, "work_of_adhesion_J_per_m2": 0.94, "work_to_part_J_per_m2": 1.25, "work_to_part_before_sides_relax_J_per_m2": 1.4, "work_to_part_by_PET_MAD_J_per_m2": 1.05, "given_back_as_sides_relax_J_per_m2": {"film": 0.11, "ceramic": 0.04}, "contact_angle_degrees": 0, "metal_surface_energy_J_per_m2": 0.47, "ceramic_surface_energy_mean_of_both_faces_J_per_m2": 2.13, "first_layer_above_highest_ceramic_atom_angstrom": 2.05, "first_layer_to_nearest_ceramic_atom": {"Tl–Ti": {"least_angstrom": 2.91, "mean_angstrom": 3.15, "film_atoms": 11, "film_atoms_near_the_least": 7, "near_means_within_angstrom": 0.35}, "Tl–Si": {"least_angstrom": 2.83, "mean_angstrom": 3.07, "film_atoms": 11, "film_atoms_near_the_least": 9, "near_means_within_angstrom": 0.35}}, "in_the_top_angstrom_of_a_cell_of_the_bare_face": "2 Ti and 2 Si", "area_angstrom2": 111.1, "film_principal_strains": [-0.0117, -0.0305], "angle_as_laid_between_film_shortest_in_plane_bond_and_face_shortest_repeat_degrees": 23.1, "k_mesh": [3, 2, 1], "crystals": ["TiSi is indexed in Pnma, with a = 6.490 Å, b = 3.627 Å, c = 4.982 Å, as DFT relaxed it. It started from the Materials Project's entry mp-7092, which PET-MAD relaxed first."], "structure_relaxed_by_PET_MAD": {"cell_angstrom": [[-7.435, 4.982, 0.0], [-7.435, -9.964, 0.0], [0.0, 0.0, 30.456]], "elements": ["Ti", "Ti", "Ti", "Si", "Si", "Si", "Si", "Si", "Si", "Ti", "Ti", "Ti", "Ti", "Ti", "Ti", "Si", "Si", "Si", "Si", "Si", "Si", "Ti", "Ti", "Ti", "Ti", "Ti", "Ti", "Si", "Si", "Si", "Si", "Si", "Si", "Ti", "Ti", "Ti", "Ti", "Ti", "Ti", "Si", "Si", "Si", "Si", "Si", "Si", "Ti", "Ti", "Ti", "Ti", "Ti", "Ti", "Si", "Si", "Si", "Si", "Si", "Si", "Ti", "Ti", "Ti", "Ti", "Ti", "Ti", "Si", "Si", "Si", "Si", "Si", "Si", "Ti", "Ti", "Ti", "Tl", "Tl", "Tl", "Tl", "Tl", "Tl", "Tl", "Tl", "Tl", "Tl", "Tl", "Tl", "Tl", "Tl", "Tl", "Tl", "Tl", "Tl", "Tl", "Tl", "Tl", "Tl", "Tl", "Tl", "Tl", "Tl", "Tl", "Tl", "Tl", "Tl", "Tl", "Tl", "Tl", "Tl", "Tl", "Tl", "Tl", "Tl", "Tl", "Tl", "Tl", "Tl", "Tl", "Tl"], "positions_angstrom": [[-11.619, -4.445, 5.5], [-4.183, 0.537, 5.5], [-4.183, -4.445, 5.5], [-10.778, -1.948, 5.557], [-10.778, -6.93, 5.557], [-3.343, -1.948, 5.557], [-14.07, -4.239, 5.789], [-6.635, 0.743, 5.789], [-6.635, -4.239, 5.789], [-5.826, -6.839, 6.436], [-5.826, 3.125, 6.436], [-5.826, -1.857, 6.436], [-8.749, -3.104, 6.877], [-8.749, -8.086, 6.877], [-8.749, 1.878, 6.877], [-8.023, -0.672, 7.066], [-8.023, -5.654, 7.066], [-0.588, -0.672, 7.066], [-11.188, -3.157, 7.554], [-3.753, 1.825, 7.554], [-3.753, -3.157, 7.554], [-10.446, -0.61, 7.901], [-10.446, -5.592, 7.901], [-3.01, -0.61, 7.901], [-13.323, -4.337, 8.375], [-5.887, 0.645, 8.375], [-5.887, -4.337, 8.375], [-5.128, -6.729, 8.849], [-5.128, 3.234, 8.849], [-5.128, -1.748, 8.849], [-8.335, -4.26, 9.093], [-8.335, -9.242, 9.093], [-8.335, 0.722, 9.093], [-7.588, -1.851, 9.51], [-7.588, -6.833, 9.51], [-7.588, 3.131, 9.51], [-10.444, -3.117, 10.027], [-3.01, 1.861, 10.024], [-3.011, -3.118, 10.019], [-9.71, -0.687, 10.4], [-9.714, -5.667, 10.401], [-2.275, -0.697, 10.402], [-12.912, -3.233, 10.654], [-5.479, 1.755, 10.666], [-5.477, -3.227, 10.662], [-4.706, -5.618, 11.128], [-12.142, -5.62, 11.139], [-4.71, -0.635, 11.125], [-7.6, -4.35, 11.559], [-7.598, -9.338, 11.567], [-7.604, 0.637, 11.586], [-6.853, -6.774, 11.95], [-6.851, 3.188, 11.976], [-6.85, -1.795, 11.972], [-9.994, -4.27, 12.413], [-2.58, 0.694, 12.378], [-10.028, 0.712, 12.386], [-9.291, -1.827, 12.645], [-9.294, -6.827, 12.637], [-1.857, -1.84, 12.669], [-12.22, -3.13, 13.07], [-4.766, 1.859, 13.101], [-4.797, -3.141, 13.103], [-11.418, -0.72, 13.681], [-11.374, -5.692, 13.694], [-3.995, -0.724, 13.663], [-7.301, -8.089, 13.886], [-7.244, 1.888, 13.946], [-7.316, -3.138, 13.908], [-6.422, -5.583, 14.089], [-13.826, -5.554, 14.115], [-6.451, -0.624, 14.129], [-10.535, -2.89, 15.71], [-13.79, -3.297, 16.571], [-15.608, -6.379, 16.366], [-9.28, 0.372, 15.566], [-16.178, -0.656, 15.834], [-17.333, -3.771, 15.5], [-18.815, -7.013, 16.289], [-12.629, -0.101, 16.693], [-11.941, -6.095, 16.57], [-20.664, -4.064, 16.554], [-14.812, 2.644, 16.683], [-9.582, -1.403, 19.085], [-12.877, -1.951, 19.485], [-14.25, -5.15, 19.462], [-15.584, -8.309, 19.102], [-14.919, 0.72, 19.38], [-16.26, -2.368, 18.848], [-17.608, -5.474, 19.154], [-11.489, 1.317, 19.394], [-18.227, 0.423, 19.241], [-19.601, -2.81, 19.433], [-20.978, -6.008, 19.488], [-11.025, -2.714, 22.198], [-14.405, -3.167, 22.198], [-15.756, -6.337, 22.198], [-9.673, 0.456, 22.198], [-16.432, -0.45, 22.198], [-17.784, -3.62, 22.198], [-19.136, -6.79, 22.198], [-13.053, 0.003, 22.198], [-12.377, -5.884, 22.198], [-21.164, -4.073, 22.198], [-15.08, 2.721, 22.198], [-9.448, -1.506, 24.956], [-12.827, -1.959, 24.956], [-14.179, -5.129, 24.956], [-15.531, -8.3, 24.956], [-14.855, 0.758, 24.956], [-16.207, -2.412, 24.956], [-17.559, -5.582, 24.956], [-11.476, 1.211, 24.956], [-18.235, 0.305, 24.956], [-19.587, -2.865, 24.956], [-20.939, -6.035, 24.956]]}, "structure_relaxed_by_DFT": {"cell_angstrom": [[-7.435, 4.982, 0.0], [-7.435, -9.964, 0.0], [0.0, 0.0, 30.456]], "elements": ["Ti", "Ti", "Ti", "Si", "Si", "Si", "Si", "Si", "Si", "Ti", "Ti", "Ti", "Ti", "Ti", "Ti", "Si", "Si", "Si", "Si", "Si", "Si", "Ti", "Ti", "Ti", "Ti", "Ti", "Ti", "Si", "Si", "Si", "Si", "Si", "Si", "Ti", "Ti", "Ti", "Ti", "Ti", "Ti", "Si", "Si", "Si", "Si", "Si", "Si", "Ti", "Ti", "Ti", "Ti", "Ti", "Ti", "Si", "Si", "Si", "Si", "Si", "Si", "Ti", "Ti", "Ti", "Ti", "Ti", "Ti", "Si", "Si", "Si", "Si", "Si", "Si", "Ti", "Ti", "Ti", "Tl", "Tl", "Tl", "Tl", "Tl", "Tl", "Tl", "Tl", "Tl", "Tl", "Tl", "Tl", "Tl", "Tl", "Tl", "Tl", "Tl", "Tl", "Tl", "Tl", "Tl", "Tl", "Tl", "Tl", "Tl", "Tl", "Tl", "Tl", "Tl", "Tl", "Tl", "Tl", "Tl", "Tl", "Tl", "Tl", "Tl", "Tl", "Tl", "Tl", "Tl", "Tl", "Tl", "Tl"], "positions_angstrom": [[-11.619, -4.445, 5.5], [-4.183, 0.537, 5.5], [-4.183, -4.445, 5.5], [-10.778, -1.948, 5.557], [-10.778, -6.93, 5.557], [-3.343, -1.948, 5.557], [-14.07, -4.239, 5.789], [-6.635, 0.743, 5.789], [-6.635, -4.239, 5.789], [-5.826, -6.839, 6.436], [-5.826, 3.125, 6.436], [-5.826, -1.857, 6.436], [-8.749, -3.104, 6.877], [-8.749, -8.086, 6.877], [-8.749, 1.878, 6.877], [-8.023, -0.672, 7.066], [-8.023, -5.654, 7.066], [-0.588, -0.672, 7.066], [-11.188, -3.157, 7.554], [-3.753, 1.825, 7.554], [-3.753, -3.157, 7.554], [-10.446, -0.61, 7.901], [-10.446, -5.592, 7.901], [-3.01, -0.61, 7.901], [-13.323, -4.337, 8.375], [-5.887, 0.645, 8.375], [-5.887, -4.337, 8.375], [-5.128, -6.729, 8.849], [-5.128, 3.234, 8.849], [-5.128, -1.748, 8.849], [-8.335, -4.26, 9.093], [-8.335, -9.242, 9.093], [-8.335, 0.722, 9.093], [-7.588, -1.851, 9.51], [-7.588, -6.833, 9.51], [-7.588, 3.131, 9.51], [-10.453, -3.123, 10.016], [-3.02, 1.858, 10.013], [-3.022, -3.122, 10.008], [-9.713, -0.69, 10.4], [-9.716, -5.67, 10.401], [-2.281, -0.699, 10.396], [-12.927, -3.228, 10.657], [-5.496, 1.758, 10.67], [-5.494, -3.222, 10.663], [-4.728, -5.62, 11.116], [-12.163, -5.622, 11.123], [-4.732, -0.642, 11.122], [-7.612, -4.364, 11.563], [-7.613, -9.346, 11.574], [-7.619, 0.627, 11.597], [-6.864, -6.788, 11.954], [-6.861, 3.184, 11.98], [-6.869, -1.807, 11.974], [-10.02, -4.29, 12.404], [-2.608, 0.676, 12.369], [-10.054, 0.704, 12.381], [-9.32, -1.85, 12.625], [-9.319, -6.849, 12.614], [-1.88, -1.863, 12.631], [-12.239, -3.144, 13.084], [-4.793, 1.845, 13.111], [-4.826, -3.144, 13.105], [-11.44, -0.729, 13.666], [-11.389, -5.722, 13.681], [-4.011, -0.749, 13.663], [-7.346, -8.111, 13.876], [-7.279, 1.878, 13.933], [-7.356, -3.161, 13.885], [-6.449, -5.607, 14.106], [-13.846, -5.56, 14.135], [-6.481, -0.637, 14.145], [-10.472, -2.847, 15.659], [-13.683, -3.232, 16.487], [-15.598, -6.381, 16.386], [-9.297, 0.401, 15.589], [-16.167, -0.654, 15.911], [-17.345, -3.753, 15.497], [-18.781, -6.944, 16.322], [-12.589, -0.008, 16.637], [-11.947, -6.026, 16.545], [-20.654, -4.026, 16.535], [-14.732, 2.679, 16.624], [-9.654, -1.494, 18.808], [-12.893, -2.013, 19.38], [-14.262, -5.212, 19.318], [-15.622, -8.397, 19.064], [-14.982, 0.644, 19.219], [-16.278, -2.468, 18.721], [-17.612, -5.54, 19.132], [-11.505, 1.26, 19.355], [-18.241, 0.347, 19.234], [-19.585, -2.883, 19.346], [-21.021, -6.072, 19.397], [-11.017, -2.688, 22.042], [-14.397, -3.141, 22.042], [-15.749, -6.311, 22.042], [-9.665, 0.482, 22.042], [-16.424, -0.424, 22.042], [-17.776, -3.594, 22.042], [-19.128, -6.764, 22.042], [-13.045, 0.029, 22.042], [-12.369, -5.858, 22.042], [-21.156, -4.047, 22.042], [-15.073, 2.747, 22.042], [-9.44, -1.48, 24.8], [-12.82, -1.933, 24.8], [-14.171, -5.104, 24.8], [-15.523, -8.274, 24.8], [-14.847, 0.784, 24.8], [-16.199, -2.386, 24.8], [-17.551, -5.556, 24.8], [-11.468, 1.237, 24.8], [-18.227, 0.331, 24.8], [-19.579, -2.839, 24.8], [-20.931, -6.009, 24.8]]}, "work_of_adhesion_is_capped": "The calculated work to part is larger than the metal's own work of cohesion, so the work of adhesion is the latter. The work to part is the interface's, and a margin of under about 0.1 J/m² doesn't settle which would break first.", "run_times": ["search of a film's placings with PET-MAD (116 atoms): 52 s on 16 vCPUs (AMD EPYC).", "r²SCAN+rVV10 relaxation of a slab, 5 runs (44 to 116 atoms): 132 to 196 s each on 16 vCPUs (AMD EPYC, Intel Xeon)."]}